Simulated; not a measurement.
{"formula": "BaP", "space_group": "Pbca", "property": "relaxed structure and formation energy", "method": {"name": "r²SCAN+rVV10", "program": "dft"}, "notes": ["A learned potential took the relaxation's first steps, and DFT finished it. No distortion of lower symmetry was looked for, except any that an order of spins or orbitals brings, so the crystal may be unstable against one.", "The hull is built from a list of measured and predicted phases of these elements, in the same method. Most of those were relaxed by a learned potential and then loosely by DFT, which in a few left the potential's cell as it was.", "The formation energy is relative to bcc Ba and black P (measured enthalpies usually start from red P or else from white P, which lies higher)."], "caution": "Some of these results are doubtful; see the notes after them.", "structure": {"cell": {"a": 6.008, "b": 8.363, "c": 10.307}, "sites": [["Ba", "8c", 0.1108, 0.1797, 0.1269], ["P", "8c", 0.1113, 0.0319, 0.4177]], "relaxed_in": "r²SCAN+rVV10", "before_relaxation": {"source": "a calculated one from the Alexandria database", "space_group": "Pbca", "cell": {"a": 6.08, "b": 8.42, "c": 10.437}, "sites": [["Ba", "8c", 0.1077, 0.1782, 0.1256], ["P", "8c", 0.1097, 0.0325, 0.4181]]}}, "values": {"formation_energy_eV_per_atom": -1.225, "energy_above_hull_meV_per_atom": 20, "cohesive_energy_eV_per_atom": 4.11, "band_gap_eV": 0.83, "gap_is_direct": false, "least_direct_gap_eV": 0.95, "density_g_per_cm3": 4.32, "volume_Å3_per_atom": 32.36, "magnetic_order": "none", "dimensions_of_bonding": 3, "is_polar": false, "nearest_neighbours_Å": {"P–P": 2.23, "Ba–P": 3.24}, "neighbours": {"Ba": "6 P at 3.24 to 3.28 Å", "P": "1 P at 2.23 Å and 6 Ba at 3.24 to 3.28 Å"}, "shortest_distances_of_other_pairs_Å": {"Ba–Ba": 3.93}, "lowest_mixture_of_other_formulas": [{"formula": "Ba5P4", "space_group": "Cmce", "share_of_atoms": 0.562, "formation_energy_eV_per_atom": -1.291, "structure_is_from": "the Materials Project"}, {"formula": "Ba3P4", "space_group": "Fdd2", "share_of_atoms": 0.438, "formation_energy_eV_per_atom": -1.186, "structure_is_from": "the Materials Project"}], "energy_above_that_mixture_meV_per_atom": 20}, "notes_on_the_results": {"notes": ["Through its 6 P, Ba shares faces with 2 Ba, edges with 7 Ba, and corners with 10 Ba (Ba–P–Ba 102 to 145°).", "Another structure of this formula, one built by analogy with a form of SrP, in space group P-62m, lies 17 meV per atom below the crystal. That structure has a formation energy of −1.242 eV per atom and 33.0 Å³ per atom, and is listed with 12 atoms in its primitive cell. On its own mesh of k-points, that structure's gap is 0.8 eV in r²SCAN+rVV10 (a full calculation, which looks between those k-points, may find it up to 1 eV narrower, or closed).", "No moments survive from a start with parallel spins.", "The band gap is indirect, from Γ to a point near k = (0, 0.45, 0). The least direct gap lies at Γ. Here k is in the reciprocal axes of the conventional cell.", "At its size, the gap in r²SCAN+rVV10 is typically 20 to 40% too narrow, by our tests, and can be under half the real one."], "on_the_method": {"known_error": "On compounds with a large volume per atom in our tests, it missed measured formation enthalpies by 0.06 eV per atom and volumes by 1.7% on average. Its competing phases and elements may have used any of our builds. Put on one zero, their energies agreed within 0.13 meV per atom in nine of ten, but about one magnetic run in fifty ended in another state."}}, "run_times": {"relaxation_and_ground_state": ["The learned potential PET-MAD, first guess at the structure, which DFT may not use (16 atoms): 18 s on 4 vCPUs (AMD EPYC).", "r²SCAN+rVV10 single point, 2 runs (16 atoms): 19 s (72 k-points) and 20 s (24 k-points, spin-polarised) on 4 vCPUs (AMD EPYC).", "r²SCAN+rVV10 relaxation (16 atoms, 54 k-points, 5 steps): 9 s on 16 vCPUs (AMD EPYC).", "r²SCAN+rVV10 single point with band energies, 3 runs (16 atoms, 54 k-points): from 7 s (bands at 7 k-points) to 12 s (bands at 79 k-points) on 16 vCPUs (AMD EPYC), summing to 27 s.", "Together these used 13 vCPU-minutes."]}}